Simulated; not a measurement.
{"step": "Rh(C2H4)2(acac)* → Rh(C2H4)2* + acac*", "covered_by": "NH*, 9 in the cell, or 5.7 a nm²", "abbreviations": {"acac": "acetylacetonate, C5H7O2"}, "face": "Rh(111)", "about": "Part of a network of reactions for the thermal atomic layer deposition of Rh on itself. The slab was cut from the crystal at rev-vdW-DF2's lattice (a = 3.811 Å), and is 6.6 Å thick, with its lowest 50% of atoms held. In rev-vdW-DF2's tests of this slab with Cl, CO and an adatom, a finer k-mesh than the energies' moved an energy of adsorption by up to 0.01 eV (0.6%), a wider cell (where the site was the same) by 0.04 eV (2.1%), and more held layers by 0.06 eV (3.0%), where the percentages are of those energies' mean size. The clean slab has no moment in rev-vdW-DF2, but r²SCAN+rVV10 has a magnetic state that is 3 meV an atom lower, which isn't used.", "method": "Plane-wave PAW DFT in our DFT code. rev-vdW-DF2 made the structures and vibrations, from starts that learned potentials proposed, and r²SCAN+rVV10, optB88-vdW and RPBE are single points on those structures. optB88-vdW is close kin to rev-vdW-DF2, so their agreement shows little. RPBE has no dispersion, so it binds large fragments too weakly, to the slab and to each other. A star marks what is adsorbed. Energies are electronic, with no zero-point energy unless they say so. PET-MAD ran with D3 dispersion. The slab is Rh100, with its lowest 50 atoms held, in a cell of 1.57 nm² by 25 Å, with a dipole correction. Its k-mesh is 2×2 shifted for structures and 3×3 for energies, which are extrapolated from a Gaussian smearing of 0.2 eV. Each energy had a search for lower electronic states. rev-vdW-DF2's also tested for a magnet, and the other methods have spin only where it found one. In a bond or a structure the slab's atoms are marked (s) and the layer's (l), and z is from the slab's highest atom under the layer alone. Atoms count as bonded within 1.22 times the sum of their covalent radii plus 0.1 Å, and hollows of different stacking aren't told apart. Wavenumbers are with the slab held still, so by the reduced mass the stretch of a bond to one of its atoms is too low, by up to about half where that atom is much the lighter. The layer is held still too, so the stretch of a heavy atom's bond to one of its light atoms can be several times too low. The layer's copies are spectators, and whatever the equation names is added to them. Every structure has that same count, which stay whole on the slab but are arranged anew, and its energy is taken against the layer alone, as its own search arranged it, which needn't be the lowest way. What is added can squeeze the spectators into the rest of a small cell, which can cost more than on a wide face at this coverage. Only a metal atom that is added, bare or in a complex, may bond to spectators, and not if one of its ligands is their like. Any other bond to one counts as another species, and so as another step. Whether such a layer would form, or last at a process's temperature, isn't tested here. Each reactant and product is at its lowest found, in a cell of its own with the whole layer. But Rh(C2H4)2(acac)* was sought by landing the free molecule, so a lower form may lie behind a barrier. A path may pass through such a form, and the values still count from the given one.", "the_layer_alone_in_rev-vdW-DF2": {"copies_by_their_bonds": {"N to 3 Rh": 9}}, "search": "The learned potential PET-MAD began 32 scans, tried tops in 112 further arrangements of the spectators, and refined the lowest. Another search began from a low pose of Rh(C2H4)2(acac)* that DFT had relaxed. DFT tried only the lowest few paths, and a lower one may exist. Moves between sites, of the spectators too, are taken to be faster than the step.", "known_errors": ["Against 15 barriers of small molecules on Ru, Rh, Ir and NiAl, derived from measurements (three are those of functionals that match molecular beams, one of them RPBE), the mean absolute error was 0.41 eV (46% of the mean size) in rev-vdW-DF2, 0.50 (55%) in r²SCAN+rVV10, 0.35 (39%) in optB88-vdW and 0.16 (18%) in RPBE. On average rev-vdW-DF2 put the 7 from the gas 0.56 eV (77%) too low, the 5 splittings on the surface 0.29 eV (31%) too low and the 3 recombinations 0.28 eV (22%) too high. In rev-vdW-DF2, 29 differences between them of over 0.2 eV (0.87 on average) were 58% off, and 86% had the right sign. So rev-vdW-DF2 missed our pass mark (0.2 eV and 25%, with differences under 50% off and 85% right in sign). RPBE met it. Trends between faces are barely tested. No measured case had a halogen, a precursor or a large ligand, or was on Mo or a silicide.", "In all 26 whole reactions that were checked against tabulated enthalpies (of metal halides, carbonyls and RuO₄), all four methods put the way from the gaseous precursor to the film too far uphill, by a mean 1.6 to 1.9 eV a molecule (47% to 57% of the mean size). Their spread doesn't show this error, and how it's shared among the steps is unknown.", "That check is of clean faces. Among spectators only two values were checked, water's binding among O on Ru and CO's barrier to burning among O on Rh (with 0.44 of a layer, against the measured 0.5), and the mean absolute error was 0.18 eV (20% of the mean size) in rev-vdW-DF2, 0.33 (37%) in r²SCAN+rVV10, 0.18 (21%) in optB88-vdW and 0.27 (30%) in RPBE. These are too few for a pass.", "A lower arrangement may exist. A fragment that is no step's reactant has seldom had such a start.", "Of 161 random states and tops on covered faces, a search twice as long from another seed found one lower by over 0.1 eV for 29 (18%), by 1.12 eV at most, and only a higher one for 25. It found one for 1 of the 2 that had none.", "In 14 random cases with no spin in the narrower cells, VASP's r²SCAN+rVV10 gave the saddles' heights over their two ends within 0.008 eV of this program's on average (1.0% of their mean size), and 0.04 eV at worst."], "outcome": "The top is a saddle that was converged on DFT's forces, with a negative curvature along its mode. DFT relaxations from its two sides gave the structures before and after it. Those could stop at 0.05 eV/Å, so either may be a shelf and no true minimum.", "top_above_the_reactants_eV": {"covered": {"rev-vdW-DF2": 0.98, "r²SCAN+rVV10": 0.61, "optB88-vdW": 1.17, "RPBE": 2.67, "range": "2.06 eV, 152% of their mean size (0.56 eV without RPBE)"}, "clean": {"rev-vdW-DF2": 0.45, "r²SCAN+rVV10": 0.56, "optB88-vdW": 0.45, "RPBE": 0.38}}, "top_above_the_free_molecule_eV": {"covered": {"rev-vdW-DF2": -0.18, "r²SCAN+rVV10": -0.78, "optB88-vdW": -0.25, "RPBE": 3.06, "range": "3.84 eV, 360% of their mean size (0.60 eV without RPBE)", "signs": "differ, but only by RPBE's"}, "clean": {"rev-vdW-DF2": -2.02, "r²SCAN+rVV10": -2.56, "optB88-vdW": -2.03, "RPBE": 0.85}}, "rise_of_the_top_from_the_clean_face_eV": {"rev-vdW-DF2": 1.83, "r²SCAN+rVV10": 1.77, "optB88-vdW": 1.78, "RPBE": 2.21, "range": "0.44 eV, 23% of their mean size (0.06 eV without RPBE)", "signs": "agree"}, "rates": {"about": "By transition-state theory, at kT/h over the highest in free energy of the top and the two sides, with no tunnelling, diffusion or count of equivalent paths. Where two fragments meet, a constant is per site, and is to be multiplied by both coverages. The adsorbate's atoms vibrate harmonically on a rigid slab, with imaginary modes and those under 50 cm⁻¹ raised to that, which understates the entropy of what is loosely bound. They leave out the layer's own vibrations and the entropy of its arrangements. The products apart have no energy here, so no rise to them is counted.", "°C": [200, 300, 400], "forward": {"rev-vdW-DF2_zero_point_change_to_the_top_eV": -0.12, "rev-vdW-DF2_prefactor_over_the_top_at_300_°C_per_s": "1.8e+11", "log10_rate_constant_per_s": {"rev-vdW-DF2": [2.1, 3.7, 4.9], "r²SCAN+rVV10": [6.0, 7.0, 7.7], "optB88-vdW": [0.0, 2.0, 3.4], "RPBE": [-16.0, -11.2, -7.8], "range": [22.0, 18.2, 15.5], "range_without_RPBE": [6.0, 5.0, 4.3]}}, "from_the_gas": {"about": "Of an ideal gas that is trapped at every collision, and then either leaves or takes this step, on 15 sites a nm². It assumes a free way to where the path begins, which may be a ready hole in the layer, so the real chance may be orders of magnitude lower.", "collisions_per_site_and_s_at_10_Pa": [5000.0, 4600.0, 4200.0], "log10_chance_per_collision_if_the_way_in_is_free": {"rev-vdW-DF2": [-4.7, -5.1, -5.3], "r²SCAN+rVV10": [0.0, -0.2, -0.8], "optB88-vdW": [-4.0, -4.5, -4.8], "RPBE": [-39.2, -33.6, -29.6], "range": [39.2, 33.4, 28.8], "range_without_RPBE": [4.7, 4.9, 4.5]}}}, "in_rev-vdW-DF2": {"apart": {"Rh(C2H4)2(acac)*": "it lies clear of the slab"}, "along_the_path": {"before": {"eV_against_the_top_on_the_structures_mesh": -0.38, "parting_Rh1–O19_Å": 2.08, "bonded": "Rh to 1 Rh; C to 1 Rh (×3); O to 1 Rh (×2)"}, "top": {"eV_against_the_top_on_the_structures_mesh": 0.0, "parting_Rh1–O19_Å": 2.38, "bonded": "Rh to 3 Rh; C to 1 Rh (×3); O to 1 Rh (×2)"}, "after": {"eV_against_the_top_on_the_structures_mesh": -0.39, "parting_Rh1–O19_Å": 3.09, "bonded": "Rh to 3 Rh; C to 1 Rh (×3); O to 1 Rh (×2)"}}, "at_the_top": {"bonds_to_the_slab_Å": {"Rh1–Rh(s)": [2.66, 2.78, 2.93], "C18–Rh(s)": [2.22], "O19–Rh(s)": [2.1], "C20–Rh(s)": [2.15], "C22–Rh(s)": [2.39], "O27–Rh(s)": [2.09]}, "own_bonds_Å": {"Rh1–C2": 2.15, "Rh1–C5": 2.13, "C2–C5": 1.41, "Rh1–C8": 2.13, "Rh1–C11": 2.12, "C8–C11": 1.42, "C14–C18": 1.52, "Rh1–O19": 2.38, "C18–O19": 1.35, "C18–C20": 1.48, "C20–C22": 1.44, "C22–C23": 1.52, "C22–O27": 1.31}, "bader_charge_e": -0.65, "bader_charges_e": {"Rh1": 0.45, "C2": -0.09, "C5": -0.09, "C8": -0.1, "C11": -0.1, "C14": 0.03, "C18": 0.54, "O19": -1.01, "C20": -0.09, "C22": 0.67, "C23": 0.01, "O27": -1.06}, "work_function_eV": {"the_layer_alone": 3.68, "with_it": 3.58}, "wavenumbers_cm-1": "57i 59 85 92 93 104 112 120 129 152 162 185 198 212 216 228 248 262 278 305 364 374 394 427 437 439 453 493 560 597 646 668 789 798 810 847 855 863 886 891 904 924 936 939 974 982 988 1085 1148 1172 1175 1188 1198 1219 1310 1324 1328 1387 1394 1404 1410 1413 1414 1424 1468 1476 2897 2897 2947 2975 2990 2990 3011 3020 3021 3045 3052 3056 3066 3095 3108", "to_the_nearest_spectators_Å": ["H15–H(l) 2.01", "H10–H(l) 2.43", "H15–H(l) 2.49"], "structure_Å": "Rh1 0.00 0.00 2.14; C2 -0.77 -0.76 4.00; H3 -0.08 -0.58 4.83; H4 -1.77 -0.35 4.14; C5 -0.55 -1.82 3.10; H6 -1.38 -2.25 2.53; H7 0.31 -2.48 3.21; C8 1.25 1.23 3.34; H9 0.81 1.42 4.32; H10 1.47 2.12 2.75; C11 1.91 0.00 3.05; H12 2.71 -0.01 2.31; H13 1.97 -0.78 3.82; C14 -4.40 0.69 2.97; H15 -4.63 -0.37 2.82; H16 -3.96 0.81 3.98; H17 -5.33 1.27 2.92; C18 -3.40 1.19 1.94; O19 -2.32 0.40 1.78; C20 -3.21 2.66 1.97; H21 -4.08 3.17 2.39; C22 -2.00 3.42 2.10; C23 -2.08 4.75 2.83; H24 -1.72 4.58 3.86; H25 -1.40 5.49 2.36; H26 -3.09 5.16 2.86; O27 -0.78 2.97 1.91; Rh(s) -0.27 -1.51 -0.17; Rh(s) -1.62 0.78 -0.17; Rh(s) 1.03 0.81 -0.18; Rh(s) -4.28 0.94 -0.09; Rh(s) -2.97 3.23 -0.08; Rh(s) -0.33 3.13 -0.12; H(l) -4.16 -2.21 2.17; H(l) 3.82 2.27 2.16; H(l) -7.04 -0.54 2.19"}}, "notes": ["Rh(C2H4)2(acac)* is bound differently on the clean face (Rh to 2 Rh; C to 1 Rh (×3); O to 1 Rh (×2)), so the two faces' values are of unlike states.", "In RPBE the reactant lies above the free molecule at this structure, so barriers and rates from that state mean little there."], "doubts": ["The barrier to getting through the layer from the gas has no estimate here, and may be what limits this step.", "Some of these results are doubtful; see the notes after them."], "notes_on_the_results": {"doubts": ["On PET-MAD 12 of 112 starts of Rh(C2H4)2(acac)* on the clean face broke up, so it may split as it lands. Its state is only the lowest that stayed whole."]}, "run_times": ["a search for a fragment's layers with the learned potential PET-MAD (162 atoms): 2,649 s on 16 vCPUs (AMD EPYC).", "anneals by molecular dynamics, and relaxations with a learned potential, and not DFT (118 atoms): 111 s on one shared H100.", "relaxations with a learned potential, and not DFT (118 atoms): 1 s on one shared H100.", "rev-vdW-DF2 relaxation of a slab in our DFT code, 4 runs (118 atoms): 83 to 121 s each on 16 vCPUs (AMD EPYC).", "rev-vdW-DF2 single point on a slab in our DFT code, with a search for lower electronic states, 4 runs (118 to 145 atoms): 56 to 1,954 s each on 16 vCPUs (AMD EPYC, Intel Xeon).", "a search for a fragment's poses with the learned potential PET-MAD (127 atoms): 2,050 s on 16 vCPUs (AMD EPYC).", "a search for a step's saddles with the learned potential PET-MAD, 3 runs (127 to 145 atoms): 2,191 to 3,559 s each on 16 vCPUs (Intel Xeon).", "a search for a fragment's poses among spectators with the learned potential PET-MAD (145 atoms): 1,895 s on 16 vCPUs (AMD EPYC).", "rev-vdW-DF2 search for a saddle and its ends in our DFT code, with the learned potential PET-MAD choosing the steps, 2 runs (145 atoms): 3,790 to 7,358 s each on 16 vCPUs (Intel Xeon).", "r²SCAN+rVV10 single point on a slab in our DFT code, with a search for lower electronic states, 2 runs (118 to 145 atoms): 341 to 451 s each on 16 vCPUs (AMD EPYC).", "optB88-vdW single point on a slab in our DFT code, with a search for lower electronic states, 2 runs (118 to 145 atoms): 119 to 131 s each on 16 vCPUs (AMD EPYC).", "RPBE single point on a slab in our DFT code, with a search for lower electronic states, 2 runs (118 to 145 atoms): 106 to 226 s each on 16 vCPUs (AMD EPYC, Intel Xeon).", "rev-vdW-DF2 force constants of an adsorbate by finite differences in our DFT code, 5 runs (145 atoms): 1,190 to 2,934 s each on 16 vCPUs (AMD EPYC, Intel Xeon)."]}